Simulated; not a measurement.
{"formula": "Ru2I5Br", "space_group": "Amm2", "property": "electric field gradients and quadrupole couplings", "method": {"name": "r²SCAN+rVV10", "program": "dft", "known_error": "In our tests on 74 crystals, 83 quadrupole couplings of various elements lay typically 10% from the measured ones, and within 25% four times in five, though small ones can be far off."}, "notes": ["The gradients are for atoms at rest. Vzz is the tensor's principal value of largest size. A coupling is the size of eQVzz/h, for the isotope's tabulated quadrupole moment Q (Stone, IAEA, INDC(NDS)-0833, 2021). A site's number counts its element's sites in the structure's order.", "Spin–orbit coupling is left out, which can move the gradients at and beside I. In our tests it moved some heavy elements' by next to nothing, and Bi's in Bi₂Se₃ by over half.", "The remaining notes are on the crystal's structure and ground state.", "The ground state's two gaps alone don't show whether spin–orbit coupling has inverted the bands."], "caution": "The crystal's structure or ground state is in some doubt; see the notes after the results.", "values": {"sites": {"Ru": {"Vzz_1e21_V_per_m2": 14.0, "asymmetry": 0.12, "isotope": "101Ru", "quadrupole_coupling_size_MHz": 156, "highest_NQR_line_MHz": 46.6}, "I1": {"Vzz_1e21_V_per_m2": -65.0, "asymmetry": 0.11, "isotope": "127I", "quadrupole_coupling_size_MHz": 1082, "highest_NQR_line_MHz": 324}, "I2": {"Vzz_1e21_V_per_m2": -62.0, "asymmetry": 0.24, "isotope": "127I", "quadrupole_coupling_size_MHz": 1031, "highest_NQR_line_MHz": 306}, "I3": {"Vzz_1e21_V_per_m2": -68.9, "asymmetry": 0.02, "isotope": "127I", "quadrupole_coupling_size_MHz": 1146, "highest_NQR_line_MHz": 344}, "Br": {"Vzz_1e21_V_per_m2": -43.2, "asymmetry": 0.11, "Vzz_axis": "along b", "isotope": "79Br", "quadrupole_coupling_size_MHz": 323, "highest_NQR_line_MHz": 162}}}, "structure": {"cell": {"a": 6.149, "b": 12.091, "c": 6.877}, "sites": [["Ru", "4c", 0.2778, 0, 0], ["I", "2a", 0, 0, 0.3046], ["I", "4d", 0, 0.1513, 0.8413], ["I", "4e", 0.5, 0.1611, 0.1673], ["Br", "2b", 0.5, 0, 0.6962]], "relaxed_in": "r²SCAN+rVV10", "starting_structure": "a calculated one from the Open Quantum Materials Database"}, "ground_state": {"method": "r²SCAN+rVV10", "program": "dft", "energy_above_hull_meV_per_atom": 6, "magnetic_order": "none"}, "notes_on_the_results": {"notes": ["By Löwdin's projections, Br's p orbital along the axis of Vzz holds 1.98 electrons, and the two across it 1.62 each on average. These counts move charge from anions to cations, so they compare only between sites with like neighbours, and to about 0.03 electron. In our tests such counts followed large changes of a gradient, but not always those of about 10%.", "At Ru, I1, I2 and I3, a coarser mesh of k-points may change the gradient by up to a quarter, or by 0.04 × 10²¹ V/m² where it is small.", "The remaining notes are on the crystal's structure and ground state.", "The ground state's bands, in r²SCAN+rVV10, touch or overlap only slightly, and that functional can close a real gap."]}, "run_times": {"this_property": ["r²SCAN+rVV10 single point with electric field gradients, 2 runs (8 atoms): 28 s (720 k-points) and 48 s (1,536 k-points) on 16 vCPUs (Intel Xeon).", "r²SCAN+rVV10 single point (8 atoms, 320 k-points): 89 s on 4 vCPUs (Intel Xeon).", "Together these used 26 vCPU-minutes."]}}